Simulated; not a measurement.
{"formula": "In2GeSe", "space_group": "I-42d", "property": "point defect", "of": {"defect": "Ge on In's site"}, "method": {"name": "HSE06 supercell at one k-point, with the atoms held where r²SCAN+rVV10 left them after a search in PBEsol, and corrected for its size", "program": "VASP 6.6.1, with our DFT code for the band gap and the permittivities, and pydefect 0.10.1 for the correction", "known_error": "This sort of defect wasn't checked systematically, but donors' levels deeper than 0.1 eV were 0.3 eV from measured ones on average, and anion vacancies' 0.5 eV."}, "notes": ["Charges from +1 to −1 were calculated, in a supercell of 48 atoms whose images lie 11.5 Å apart. There, at one mean-value k-point, away from Γ, VASP relaxed eleven defect structures with PBEsol, and then, with r²SCAN+rVV10, the best at each charge that the defect held. A relaxation stops, often at its first step in the second functional, once it is predicted to gain under 4 meV more in the first or 8 meV in the second, and that gain is counted. One that runs out of steps may have up to 50 meV left. The size correction (after Kumagai and Oba) uses a static permittivity of 15.5 to 17.1 by axis, from our DFT code's perturbation theory with r²SCAN. That functional gives this crystal a direct gap of only 0.24 eV, so the permittivity is a rough one, from a coarse k-mesh that avoids the points of high symmetry.", "A shallow level's depth isn't the hybrid's own, since the model takes its mass and permittivity from the study in r²SCAN."], "caution": "Some of these results are doubtful; see the notes after them.", "values": {"host_band_gap_eV": 0.49, "stable_charges": [1, 0], "transition_levels": [{"charges": "+1/0", "above_valence_band_eV": 0.49, "below_conduction_band_eV": 0.0, "kind": "shallow donor"}]}, "structure": {"cell": {"a": 6.122, "c": 12.458}, "sites": [["In", "8d", 0.2283, 0.25, 0.125], ["Ge", "4a", 0, 0, 0], ["Se", "4b", 0, 0, 0.5]], "relaxed_in": "r²SCAN+rVV10", "starting_structure": "a calculated one from the Alexandria database"}, "ground_state": {"method": "r²SCAN+rVV10", "program": "our DFT code", "energy_above_hull_meV_per_atom": 15, "magnetic_order": "none"}, "notes_on_the_results": {"notes": ["VASP then ran HSE06 on two of the defect's structures and on the perfect cell, with the atoms held. Those are the states that were stable in r²SCAN or might become so, and the hybrid hasn't tested any other charge. The valence-band top is the perfect cell's highest level, moved by r²SCAN's step from its k-point to the true top, and the gap of 0.5 eV is HSE06's by our DFT code.", "As the Fermi level rises through the gap, the defect's charge goes from +1 to 0. (+1/0) is shallow: no deeper state of its electron was found, and a hydrogen-like model with a calculated band mass of 0.053 free-electron masses binds it by under 0.01 eV. No negative state was found to be stable in the gap.", "Counting from the valence-band top, the study from r²SCAN+rVV10's energies, in the same gap, has (+1/0) shallow, under 0.01 eV from the conduction-band bottom by a hydrogen-like model.", "At a charge of +1, it has 2 Ge at 2.47 Å and 2 Se at 2.55 Å, where In had 2 Ge at 2.59 Å and 2 Se at 2.74 Å.", "With so narrow a gap in r²SCAN the bands are far from parabolic, so the band mass is rough, and so is a shallow level's depth. Only the nearest neighbours are listed, so longer bonds may be left out.", "The remaining notes are on the crystal's structure and ground state.", "In r²SCAN+rVV10, a gap as narrow as this crystal's is often half the real one, or less."]}, "run_times": {"this_property": ["Our DFT code, r²SCAN single point, 2 runs (8 atoms): 6 s (36 k-points) and 12 s (200 k-points) on 4 vCPUs (AMD EPYC).", "Our DFT code, r²SCAN single point with band energies, 4 runs (8 atoms): from 7 s (75 k-points, bands at 4 k-points) to 19 s (5×5×5 k-mesh, bands at 70 k-points) on 4 vCPUs, summing to 47 s.", "Our DFT code, HSE06 single point with band energies, 2 runs (8 atoms, 75 k-points): 56 s (bands at 1 k-point) and 68 s (bands at 3 k-points) on 16 vCPUs (AMD EPYC).", "Our DFT code, r²SCAN DFPT permittivity and Born charges with their ground state (8 atoms, 32 k-points): 7.5 min on 4 vCPUs (Intel Xeon 6975P-C).", "Our DFT code, r²SCAN DFPT Γ-point phonons with their ground state (8 atoms, 32 k-points): 12 min on 4 vCPUs (Intel Xeon 6975P-C).", "pydefect, finite-size charge corrections, 11 runs: 2 to 3 s each on 4 vCPUs, summing to 26 s.", "Its runs, timed or not, include those on the perfect crystal, and the semilocal search for the defect's structures."]}}